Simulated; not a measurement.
{"formula": "KPbFeOF6", "space_group": "P2_1/m", "property": "refractive index and optical absorption", "method": {"name": "r²SCAN+U by independent particles, moved to HSE06's gap, without excitons, local fields, phonons or spin–orbit coupling", "program": "dft", "known_error": "We have no test on magnets, and in our tests on 54 other crystals with direct gaps over 1.2 eV, it missed the refractive index measured below the gap by 3% on average."}, "notes": ["Those differ slightly, which adds to the error of any difference between the runs, and can by itself fail a check.", "In a magnet one shift for all transitions is crude, and those within an ion's own shell, which colour many such crystals, are missing. If p, d or f levels of Pb form a band edge, spin–orbit coupling mixes them, which can brighten a weak or forbidden transition, though not one that parity forbids.", "The onsets share the error of HSE06's gap. In our tests on 44 magnetic insulators of 3d metals, HSE06 missed the measured gap, mostly an edge of absorption, by 0.7 eV on average, and was usually too wide.", "Coordinates of k are in the reciprocal axes of the conventional cell.", "The remaining notes are on the crystal's structure and ground state.", "In our tests on five chlorides and bromides, the gap in r²SCAN with a U was up to 1.5 eV too narrow. We have tested no fluoride, whose gap may be several eV too narrow.", "r²SCAN+U can choose the wrong magnetic order, or give one to a crystal that really has none."], "caution": "The crystal's structure or ground state is in some doubt; see the notes after the results.", "values": {"refractive_index_at_long_wavelengths": 1.57, "electronic_permittivity": 2.48, "refractive_index_at_589_nm": 1.6, "refractive_index_at_589_nm_by_polarisation": {"along b": 1.58, "at 55° from a": 1.58, "at 33° from c": 1.63}, "birefringence_at_long_wavelengths": 0.049, "birefringence_at_589_nm": 0.052, "abbe_number": 36, "onset_of_direct_absorption_at_1_per_μm_eV": 4.22, "onset_above_band_gap_eV": 0.08, "onset_of_direct_absorption_at_10_per_μm_eV": 5.56, "direct_absorption_at_589_nm_per_μm": 0, "efficiency_of_an_ideal_solar_cell_0.5_μm_thick_by_direct_absorption_percent": 0.0}, "structure": {"cell": {"a": 10.727, "b": 6.029, "c": 10.748, "beta": 111.66}, "sites": [["K", "2e", 0.1249, 0.25, 0.1243], ["K", "2e", 0.6251, 0.25, 0.6256], ["Pb", "2e", 0.2343, 0.25, 0.5145], ["Pb", "2e", 0.7334, 0.25, 0.0161], ["Fe", "2e", 0.4841, 0.25, 0.2659], ["Fe", "2e", 0.9842, 0.25, 0.7672], ["O", "2e", 0.8417, 0.25, 0.4097], ["O", "2e", 0.909, 0.25, 0.3414], ["F", "2e", 0.0899, 0.25, 0.6613], ["F", "2e", 0.371, 0.25, 0.3779], ["F", "2e", 0.5906, 0.25, 0.161], ["F", "2e", 0.8718, 0.25, 0.8799], ["F", "4f", 0.091, 0.0228, 0.8896], ["F", "4f", 0.1389, 0.5218, 0.3379], ["F", "4f", 0.3623, 0.0219, 0.1593], ["F", "4f", 0.411, 0.5205, 0.6119]], "relaxed_in": "r²SCAN+U (U = 2.5 eV on Fe)", "starting_structure": "a calculated one from the Alexandria database"}, "ground_state": {"method": "r²SCAN+U", "program": "dft", "energy_above_hull_meV_per_atom": 0, "magnetic_order": "antiferromagnetic", "kind_of_order_is_decided_in_this_method": false}, "notes_on_the_results": {"notes": ["Every transition is moved up by 1.38 eV, which makes the least direct gap 4.14 eV, as in HSE06. That is also its band gap.", "The transition across r²SCAN+U's least direct gap, at the zone-boundary point k = (0, 0, 0.5), is weak: its Kane energy 2|p|²/m is 0.03 eV, as a mean over polarisations. The first transition at that point whose mean Kane energy is 1 eV or more lies 1.53 eV higher.", "The polarisations' onsets lie close together: their spread, from where one reaches 1 per μm to where all do, is 0.07 eV.", "Up to 11 eV, the mean ε₂, smoothed by 0.1 eV, has peaks of 1.1 at 5.8 eV, 1.6 at 6.6 eV and 4.0 at 9.2 eV.", "The mean indices, the absorption, its onsets and the efficiency are from n and k averaged over the three principal polarisations, whose permittivities are the eigenvalues of the complex tensor. The electronic permittivity is the mean of those eigenvalues in the static limit, and so needn't be the mean index squared.", "The remaining notes are on the crystal's structure and ground state.", "The crystal's relaxation began in space group P-1 with 20 atoms in the primitive cell, and didn't keep that symmetry.", "The crystal holds O₂ or O₃ units that are hardly reduced. They gain from oxygen's fitted energy without having reacted, so it looks more stable than it is.", "The magnetic order is undecided, since the lowest states are too close to rank with confidence."]}, "run_times": {"this_property": ["HSE06 single point with band energies (40 atoms, 12 k-points, bands at 4 k-points, spin-polarised): 4.8 min on 32 vCPUs (Intel Xeon).", "PBEsol+U single point (40 atoms, 8 k-points, spin-polarised): 60 s on 4 vCPUs (Intel Xeon).", "PBEsol+U single point (40 atoms, 8 k-points, spin-polarised): 2.6 min on 16 vCPUs (Intel Xeon).", "HSE06 single point with band energies, 2 runs (40 atoms, 12 k-points, bands at 4 k-points, spin-polarised): 17 to 22 min each on 32 vCPUs (Intel Xeon).", "PBEsol+U search for the lowest filling of the orbitals (40 atoms, 8 k-points, spin-polarised, light settings): 1.8 min on 4 vCPUs (Intel Xeon).", "r²SCAN+U single point with independent-particle optics, 2 runs (40 atoms, 54 k-points, spin-polarised): 7.4 min (1 k-point for the optics, 86 empty bands) and 2.0 h (152 empty bands, k·p interpolation between the k-points) on 16 vCPUs (Intel Xeon).", "Together these used 58 vCPU-hours."]}}